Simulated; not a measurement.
{"property": "adsorption energy", "adsorbate": "ZnEt2", "adsorbate_name": "diethylzinc", "adsorbate_formula": "C4H10Zn", "surface": "bare Al(111)", "series": ["Adsorption of ZnEt2 on the close-packed faces of bare metals, changing the metal"], "definition": "The energy of the slab with one adsorbate, less those of the relaxed clean slab and the free adsorbate, so that a negative one means binding. It has no zero-point, thermal or spin–orbit term.", "method": "Plane-wave PAW DFT, with a dipole correction and Gaussian smearing of 0.2 eV, extrapolated to none. r²SCAN+rVV10 relaxed the slabs at a cutoff of 570 eV with a shifted 2×2 mesh, and their energies are single points with a Γ-centred 3×3 mesh. rev-vdW-DF2 and vdW-DF2 each relaxed the lowest structure and its references again, with no search of its own (so a looser form may be lower in it) and with the slab scaled to its own lattice, at 510 eV (570 for vdW-DF2). The free adsorbate is in a box, at Γ with 0.01 eV of smearing, relaxed from a conformer that the learned potential OrbMol chose. The DFT code's cutoffs are the middle of a smooth edge, and its single points have its search for lower electronic states. The slab's runs have no spin.", "slab": "The slab was cut from the bulk crystal, with 4 atomic layers. The lowest 2 are held at the bulk's places. Its cell has 64 Al, and one adsorbate on one side, which is 0.91 per nm².", "search": "The learned potential PET-MAD with D3 and another learned potential proposed poses from 240 starts and 48 further moves. DFT took a few steps in 15 trials, and went on to relax 7. The search was for the whole molecule, and didn't look for its reactions, whose products may lie much lower. Starts were put in contact, so a barrier may lie between the gas and a structure here.", "known_errors": "Against 16 measured energies of NH₃ and small organic molecules on Cu, Ag, Au and Pt, r²SCAN+rVV10 failed our check. It missed them by 0.22 eV on average (31% of their mean), always binding too strongly, and changes between like cases by 0.22 eV (42%). The other methods' errors in the energies were 11% in rev-vdW-DF2, 34% in vdW-DF2 and 55% in RPBE (4 cases). None of those adsorbates had Zn. Against the RPA on its own structures, on Cu, Ru, Mo and TiN, r²SCAN+rVV10 bound molecules more strongly by 0.42 eV on average (44%, in 38 cases), and atoms and radicals by 0.45 eV (12%, in 17). rev-vdW-DF2 did so by 21% and 13%. In 70 random cases, two searches that were at least as thorough as this one differed by over 0.05 eV in five (by up to 1.2 eV, or about 50%), and in a sixth only one of them found a minimum with the molecule whole. So a lower structure is missed in a few per cent or more. In 25 cases, 1.3 to 2 times the area moved the energy by 0.02 eV on average (1%), and 0.19 at most. On ten metallic faces two more held layers moved CO's and O's energies by 0.06 eV on average (2%), and by 0.13 at most.", "adsorption_energy_eV": {"r²SCAN+rVV10": -0.76, "rev-vdW-DF2": -0.64, "vdW-DF2": -0.48}, "agreement": "The 3 functionals agree on the sign. They span 0.28 eV, or 37% of r²SCAN+rVV10's value.", "lower_product_from_another_start": {"about": "So in r²SCAN+rVV10 the whole adsorbate is at best metastable. The barrier to this wasn't calculated and may be high, and other products may lie lower.", "binding": "It is split into C2H5Zn (bonded to the surface's Al) and C2H5 (bonded to the surface's Al). Within the adsorbate 1 Zn–C bond opened.", "energy_from_the_same_zero_eV": {"r²SCAN+rVV10": -1.14, "rev-vdW-DF2": -1.11, "vdW-DF2": -0.88}}, "log10_of_the_desorption_rate_per_s": {"about": "Only an estimate, which takes the binding energy for the barrier. Its prefactor of 1e16 per second is assumed, and could be off by two or three powers of ten. Each 0.1 eV of error in the energy is about another, and r²SCAN+rVV10 mostly binds too strongly, so the true rate is probably higher, and may lie outside the range. A reaction may come first.", "150 °C": {"r²SCAN+rVV10": 7, "range_over_the_functionals": [7, 10]}, "300 °C": {"r²SCAN+rVV10": 9, "range_over_the_functionals": [9, 12]}}, "in_r²SCAN+rVV10": {"geometry": {"about": "A bond here is a distance within 0.4 Å of the sum of two covalent radii, or 0.3 Å with H.", "binding": "Its Zn is bonded to 2 Al of the surface.", "bonds_to_the_surface": {"adsorbate Zn (which had bonds to 2 C) to surface Al": {"ang": [2.58, 2.58], "bond_index_ICOBI": [0.14, 0.14]}}, "height_of_its_lowest_Zn_over_the_outermost_Al_ang": 2.14, "its_most_changed_bonds_free_and_adsorbed_ang": {"Zn–C": [[1.93, 2.008], [1.93, 2.007]], "C–C": [[1.534, 1.523], [1.534, 1.524]]}, "angles_free_and_adsorbed_deg": {"at its bonded Zn": [[179.8], [120.1]]}, "largest_move_in_the_slab_but_for_H_ang": {"Al": 0.06}, "shortest_distance_to_its_periodic_images_ang": 5.5}, "parts_of_the_energy_eV": {"straining_the_slab": 0.01, "straining_the_adsorbate": 0.81, "between_its_periodic_images_without_the_slab": 0.0, "joining_the_two_in_those_shapes": -1.58}, "rVV10's_term_within_the_whole_eV": -0.38, "bader_charges_e": {"warning": "Some basins in these runs were ill defined or lay off the nuclei, so these charges are less sure than usual.", "net_on_the_adsorbate's_atoms": -0.53, "at_its_closest_bonds_before_and_after": {"adsorbate Zn (which had bonds to 2 C)": [0.78, 0.2], "surface Al": [0.01, 0.27]}}, "dipole_of_the_free_adsorbate_debye": 0.04, "work_function_clean_and_covered_eV": [4.17, 4.1], "structure": {"about": "In Å, from the slab's nearest atom, with z along the outward normal.", "cell_ang": [[11.281, 0.0, 0.0], [-5.641, 9.77, 0.0], [0.0, 0.0, 31.0]], "adsorbate": ["Zn -0.56 1.36 2.12", "C 1.63 0.35 3.72", "C 0.32 -0.14 3.13", "H 2.05 -0.38 4.42", "H 2.39 0.52 2.95", "H 1.51 1.29 4.27", "H -0.43 -0.32 3.91", "H 0.45 -1.08 2.60", "C -2.83 2.19 3.72", "C -1.57 2.78 3.10", "H -2.63 1.28 4.28", "H -3.31 2.89 4.41", "H -3.58 1.94 2.96", "H -1.80 3.71 2.57", "H -0.83 3.04 3.87"], "nearest_atoms_of_the_slab": ["Al 0.00 0.00 0.00", "Al -1.46 2.53 0.00", "Al 2.82 0.04 -0.04", "Al 1.38 2.49 0.02", "Al -2.85 4.94 -0.05", "Al 1.40 -2.41 -0.05", "Al -4.27 2.49 -0.04", "Al -2.83 0.05 -0.01", "Al -0.02 4.95 -0.05", "Al -1.44 -2.41 -0.04"]}}, "as_the_other_functionals_relaxed_it": {"rev-vdW-DF2": {"lattice_longer_by_percent": 1.3, "bond_from_its_Zn_to_Al_ang": 2.62}, "vdW-DF2": {"lattice_longer_by_percent": 2.6, "binding": "No atom of it is within bonding distance of the surface, and it has no ordinary hydrogen bond.", "distance_from_its_Zn_to_Al_ang": 3.85}}, "orbital_levels_from_the_vacuum_eV": {"about": "An empty level within 1.2 eV of the vacuum is left out.", "r²SCAN+rVV10": {"free_adsorbate": {"highest_filled": -5.64}}}, "runs_below": "They are those on the slab with its adsorbate, and any that ran out of memory. The references' had like inputs, and are left out with their warnings. The first steps were stopped after six on purpose, which the DFT code can call a failure.", "run_times": ["run in the DFT code that needed more memory: 34 s on 8 vCPUs (AMD EPYC).", "relaxations with a learned potential, and not DFT (79 atoms): 48 s on one shared H100.", "search for poses with the learned potential PET-MAD-S 1.6.0 and D3 (79 atoms): 747 s on 16 vCPUs (AMD EPYC).", "r²SCAN+rVV10 first steps from several poses in the DFT code, 5 runs (79 atoms): 89 to 377 s each on 8 vCPUs (AMD EPYC).", "r²SCAN+rVV10 relaxation, 7 runs (79 atoms): 31 to 645 s each on 8 vCPUs (AMD EPYC, Intel Xeon).", "r²SCAN+rVV10 single point, 2 runs (79 atoms): 64 to 164 s each on 8 vCPUs (AMD EPYC).", "rev-vdW-DF2 relaxation, 2 runs (79 atoms): 73 to 182 s each on 8 vCPUs (AMD EPYC).", "rev-vdW-DF2 single point, 2 runs (79 atoms): 38 to 57 s each on 8 vCPUs (AMD EPYC).", "vdW-DF2 relaxation, 2 runs (79 atoms): 355 to 501 s each on 8 vCPUs (AMD EPYC, Intel Xeon).", "vdW-DF2 single point, 2 runs (79 atoms): 40 to 41 s each on 8 vCPUs (AMD EPYC)."]}